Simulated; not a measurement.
{"material": "amorphous Si₉₂Zr₈ oxynitride with 84% N", "family": "silicate glasses and oxynitrides", "design": {"base": "Si", "second": "Zr", "second_percent": 8, "third": null, "third_percent": 0, "fourth": null, "fourth_percent": 0, "nitrogen": 84}, "nominal_atomic_percent": {"N": 49.12, "O": 9.36, "Si": 38.2, "Zr": 3.32}, "method": "One cell of this glass, which learned potentials quenched from the melt and DFT then relaxed. One cell's values scatter about the glass's. Springs kept the hot anions from pairing. So fast a quench leaves more disorder than a real glass has, and the composition may really crystallise or unmix. VASP then calculated the cells in r²SCAN+rVV10 at one k-point, without spin. A cell counts as relaxed if no force is over 0.15 eV/Å. A learned potential proposes how the ions follow a strain or a field, and directions in which it slides are pinned. That can leave one cell's modulus a fifth too high. The moduli are Voigt's averages, an upper bound. Neighbours are counted within 1.32 times the cation's usual distance to its three nearest anions, and their means are over the cations. The mean bond length averages each kind of bond's median. The formation energy is from the elements' crystals and molecules, whose runs had their own cutoff and k-meshes, with no correction. The electrons' responses are plain r²SCAN's. The spectrum is of independent electrons on a finer mesh, with the empty bands raised by HSE06's shift. Tauc's line is fitted where α is 30,000 to 200,000 per cm, and no gap is given where it ends well below the cells' lowest transitions. The index is at 633 nm, from ε∞ in a finite field, with that spectrum's dispersion.", "check_against_measurements": {"summary": "Against measurements on dense films and bulk glasses of oxides and oxynitrides, this method's mean error, and its root-mean-square error in a change, were: density 1% low and 5% (45 cases); Young's modulus 18% low and 21% (29 cases); index 1% high and 3% (34 cases); dielectric constant κ 3% low and 37% (76 cases); Tauc gap 13% low and 23% (31 cases, and 1 with no value). Over amorphous materials of all sorts, they were 1% high and 2% for 50 bond lengths, and 1% high and 13% for 53 coordination numbers. No formation energy or thermal conductivity was compared.", "properties": {"density": {"bar": "met", "least_change_taken_as_resolved": "12%"}, "Young's modulus": {"bar": "missed, with an error in a change of 21% (23% among films), against a bar of 11% and 64% for predicting no change", "least_change_taken_as_resolved": "26%"}, "refractive index": {"bar": "missed, with an error in a change of 4.1% among films, against a bar of 3.5% and 19% for predicting no change", "least_change_taken_as_resolved": "7%"}, "dielectric constant κ": {"bar": "missed, with an error in a change of 37% (45% among films), against a bar of 15% and 90% for predicting no change", "least_change_taken_as_resolved": "45%"}, "Tauc gap": {"bar": "missed, with an error in a change of 23%, against a bar of 9% and 39% for predicting no change", "least_change_taken_as_resolved": "26%"}, "mean bond length": {"bar": "missed, with an error in a change of 2.7% among films, against a bar of 2% and 22% for predicting no change", "least_change_taken_as_resolved": "4%"}, "mean coordination number": {"bar": "missed, with an error in a change of 13% (15% among films), against a bar of 10% and 69% for predicting no change", "least_change_taken_as_resolved": "17%"}}}, "atoms_in_the_cell": {"N": 50, "O": 9, "Si": 39, "Zr": 3}, "density_g_per_cm3": 3.227, "youngs_modulus_gpa": 230.903, "mean_coordination": 4.167, "mean_bond_length_angstrom": 1.785, "formation_energy_ev_per_atom": -1.359, "bulk_modulus_gpa": 164.983, "shear_modulus_gpa": 91.141, "failures": [], "structure_from_the_learned_potential": {"cubic_cell_side_angstrom": 10.459, "positions_angstrom": {"N": [[8.327, 6.786, 10.453], [2.886, 6.465, 4.25], [7.533, 9.452, 0.961], [1.391, 9.182, 7.292], [0.841, 0.263, 5.226], [6.448, 9.624, 6.562], [3.383, 9.163, 5.465], [0.323, 7.354, 3.781], [2.676, 5.303, 10.121], [2.4, 9.039, 3.174], [3.772, 9.926, 8.326], [9.165, 0.196, 3.541], [4.952, 10.295, 0.225], [1.431, 1.607, 2.53], [6.569, 6.657, 6.909], [6.94, 1.809, 0.498], [5.153, 3.967, 6.277], [7.611, 4.532, 7.43], [7.426, 0.225, 8.929], [1.702, 7.661, 1.032], [5.782, 3.953, 1.891], [9.557, 8.539, 5.767], [5.704, 2.014, 4.393], [0.669, 4.966, 4.74], [2.152, 2.834, 5.462], [9.149, 2.527, 9.057], [9.336, 0.363, 6.763], [2.911, 3.535, 7.995], [10.14, 2.933, 4.002], [6.134, 8.282, 9.175], [3.387, 0.834, 4.008], [10.182, 3.352, 7.008], [8.58, 6.109, 5.133], [8.069, 8.223, 3.324], [1.245, 1.316, 8.088], [1.349, 4.729, 2.132], [4.531, 1.793, 1.842], [6.287, 5.986, 3.561], [3.873, 6.024, 1.895], [8.985, 5.182, 2.608], [9.688, 1.802, 1.269], [10.33, 5.421, 10.384], [0.138, 8.235, 9.249], [7.328, 2.002, 6.71], [1.737, 0.134, 0.234], [6.166, 7.14, 1.385], [1.256, 2.919, 10.177], [3.509, 3.661, 3.445], [9.437, 6.692, 7.755], [10.288, 9.117, 1.622]], "O": [[8.06, 4.055, 0.429], [5.044, 5.238, 8.722], [1.277, 6.909, 6.491], [5.119, 8.441, 3.601], [3.767, 7.832, 10.107], [4.096, 1.579, 6.825], [7.503, 3.801, 4.618], [4.51, 3.017, 9.927], [4.292, 7.727, 7.287]], "Si": [[8.86, 5.381, 0.86], [8.711, 9.454, 2.243], [7.776, 5.217, 3.923], [8.475, 2.497, 0.18], [2.498, 2.302, 3.822], [2.256, 10.142, 4.537], [0.53, 3.44, 5.506], [9.189, 7.537, 4.476], [9.634, 10.157, 5.18], [1.002, 8.191, 2.489], [3.048, 6.742, 0.549], [0.614, 0.219, 7.018], [0.001, 4.503, 3.233], [6.49, 7.615, 3.024], [8.491, 3.066, 7.526], [1.275, 4.582, 0.356], [3.585, 8.036, 4.098], [1.301, 6.481, 4.951], [5.517, 2.674, 0.759], [0.144, 7.943, 7.251], [10.08, 1.578, 2.977], [8.193, 6.057, 6.816], [5.945, 5.098, 7.359], [5.54, 5.639, 2.011], [2.861, 5.172, 2.988], [3.561, 3.15, 6.502], [5.954, 8.141, 7.43], [0.924, 1.603, 0.832], [6.471, 2.986, 5.57], [9.72, 6.788, 9.441], [6.739, 0.19, 10.406], [7.065, 7.905, 0.15], [0.826, 8.968, 0.156], [3.744, 4.369, 9.169], [4.633, 9.073, 9.545], [7.633, 0.327, 7.33], [0.34, 2.672, 8.554], [4.981, 2.877, 3.083], [3.082, 8.869, 7.174]], "Zr": [[3.437, 0.111, 1.736], [3.125, 1.377, 8.907], [5.031, 0.369, 5.512]]}}, "structure_relaxed_by_dft": {"cubic_cell_side_angstrom": 10.444, "positions_angstrom": {"N": [[8.324, 6.798, 10.442], [2.903, 6.458, 4.25], [7.502, 9.443, 0.993], [1.394, 9.17, 7.28], [0.849, 0.258, 5.211], [6.436, 9.612, 6.577], [3.377, 9.15, 5.459], [0.334, 7.349, 3.793], [2.662, 5.307, 10.092], [2.4, 9.016, 3.162], [3.767, 9.907, 8.326], [9.136, 0.203, 3.542], [4.959, 10.281, 0.23], [1.405, 1.615, 2.528], [6.551, 6.642, 6.885], [6.909, 1.824, 0.458], [5.136, 3.946, 6.261], [7.591, 4.519, 7.407], [7.509, 0.176, 8.948], [1.684, 7.649, 1.023], [5.75, 3.954, 1.884], [9.54, 8.527, 5.776], [5.687, 2.006, 4.386], [0.709, 4.954, 4.722], [2.139, 2.796, 5.453], [9.142, 2.55, 9.046], [9.331, 0.372, 6.75], [2.898, 3.523, 7.973], [10.116, 2.943, 3.997], [6.123, 8.256, 9.164], [3.387, 0.834, 3.986], [10.176, 3.361, 7.0], [8.58, 6.079, 5.126], [8.069, 8.205, 3.33], [1.248, 1.321, 8.087], [1.343, 4.729, 2.117], [4.523, 1.786, 1.843], [6.279, 5.983, 3.563], [3.855, 6.021, 1.889], [8.97, 5.18, 2.603], [9.658, 1.809, 1.262], [10.306, 5.414, 10.361], [0.147, 8.227, 9.217], [7.322, 1.994, 6.718], [1.73, 0.143, 0.227], [6.161, 7.127, 1.387], [1.255, 2.922, 10.165], [3.486, 3.657, 3.439], [9.419, 6.683, 7.742], [10.263, 9.101, 1.618]], "O": [[8.028, 4.066, 0.425], [5.045, 5.213, 8.71], [1.284, 6.887, 6.498], [5.13, 8.452, 3.597], [3.765, 7.825, 10.107], [4.078, 1.536, 6.79], [7.479, 3.776, 4.592], [4.452, 3.008, 9.923], [4.273, 7.702, 7.285]], "Si": [[8.84, 5.385, 0.857], [8.697, 9.446, 2.251], [7.761, 5.2, 3.917], [8.449, 2.504, 0.171], [2.483, 2.29, 3.812], [2.263, 10.127, 4.521], [0.534, 3.435, 5.493], [9.183, 7.518, 4.486], [9.628, 10.147, 5.173], [0.996, 8.177, 2.485], [3.031, 6.735, 0.549], [0.625, 0.226, 7.008], [0.005, 4.508, 3.226], [6.494, 7.609, 3.023], [8.485, 3.063, 7.514], [1.269, 4.58, 0.351], [3.59, 8.028, 4.096], [1.325, 6.47, 4.953], [5.49, 2.675, 0.752], [0.142, 7.934, 7.246], [10.049, 1.589, 2.974], [8.178, 6.042, 6.804], [5.927, 5.083, 7.333], [5.52, 5.639, 2.018], [2.844, 5.164, 2.986], [3.547, 3.121, 6.486], [5.942, 8.12, 7.423], [0.911, 1.6, 0.825], [6.462, 2.97, 5.572], [9.709, 6.781, 9.424], [6.745, 0.191, 10.386], [7.048, 7.9, 0.154], [0.823, 8.968, 0.15], [3.724, 4.369, 9.142], [4.633, 9.057, 9.538], [7.638, 0.313, 7.343], [0.348, 2.683, 8.541], [4.967, 2.882, 3.08], [3.078, 8.859, 7.167]], "Zr": [[3.454, 0.099, 1.738], [3.136, 1.366, 8.885], [5.054, 0.35, 5.453]]}}, "run_times": ["melt and quench on the learned potential PET-MAD-S 1.6 (with VASP's single points, to correct its pressure), 6 runs (99 to 101 atoms): 9,169 to 11,267 s each on 4 vCPUs (AMD EPYC).", "r²SCAN+rVV10 relaxation in VASP, 6 runs (99 to 101 atoms): 222 to 567 s each on 16 vCPUs (AMD EPYC).", "r²SCAN response to a field in VASP, 4 runs (99 to 101 atoms): 725 to 1,241 s each on 16 vCPUs (AMD EPYC, Intel Xeon).", "r²SCAN+rVV10 force constants in VASP, 4 runs (99 to 101 atoms): 510 to 806 s each on 16 vCPUs (AMD EPYC).", "r²SCAN+rVV10 elastic constants in VASP, 6 runs (99 to 101 atoms): 475 to 3,313 s each on 16 vCPUs (AMD EPYC, Intel Xeon).", "HSE06 levels in VASP, 4 runs (99 to 101 atoms): 105 to 266 s each on 16 vCPUs (AMD EPYC).", "r²SCAN optical spectrum in VASP, 4 runs (99 to 101 atoms): 346 to 780 s each on 16 vCPUs (AMD EPYC, Intel Xeon)."]}